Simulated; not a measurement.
{"formula": "Ba4SrPd2", "space_group": "Ima2", "property": "orbital make-up of the electronic states", "method": {"name": "r²SCAN, with Löwdin's projections of the states", "program": "our DFT code", "known_error": "In our tests on 61 crystals, our DFT code and VASP agreed within 0.05 eV on a centre and 1 point on a share nine times in ten, but another choice of orbitals often changes a share by 10 to 60% of itself, and typically moves a centre by 0.1 eV, or by 0.3 for an early metal's d and 0.7 for a metal's p."}, "notes": ["Our DFT code projects the states on free atoms' orbitals, made orthogonal by Löwdin's method, and our own script averages over energy, so counts and shares are approximate.", "A shell's centre is the mean energy of the middle 80% of its filled states, over all its element's atoms, and its marks are the means around their 10% and 90% points. Its count includes its share of the bonds, so a formally empty shell has one too.", "Energies are from the Fermi level, and states are counted down to −12 eV, or −17 for Ba 5p. A shell may have gaps between its marks, so its centre is a mean and needn't be a level. Weight in a distant band can pull a mark far out, and the centre too.", "Densities of states are of both spins, and are converged to about 5%, except beside narrow peaks and in dips. Those at the Fermi level are averaged over about 0.1 eV, so beside a steep edge they take in its tail.", "The rest of the states lies in shells that aren't named, such as most elements' outer s, or in no orbital, as between the atoms. Most metals' empty p shells aren't projected on, so their neighbours' counts and shares take in part of that weight.", "The empty d shells of Ba and Sr are projected on for the shares, and not for the counts.", "The d shells of Ba and Sr are wide enough to take in part of the neighbours' states, so their weight at the Fermi level can be too high.", "These states are calculated without spin–orbit coupling, which would split Ba 5p."], "values": {"filled_shells": {"Ba 5p": {"electrons_per_atom": 6.0, "centre_eV": -14.39, "lower_mark_eV": -14.7, "upper_mark_eV": -14.2}, "Pd 4d": {"electrons_per_atom": 9.7, "centre_eV": -2.84, "lower_mark_eV": -3.1, "upper_mark_eV": -2.6}}, "states_at_the_fermi_level_per_eV_per_atom": 0.67, "mean_states_per_eV_per_atom_in_ranges_from_the_fermi_level": {"−1.5 to 0 eV": 0.61, "−0.3 to 0 eV": 0.7, "0 to 0.3 eV": 0.81, "0 to 1.5 eV": 1.34}, "shares_at_the_fermi_level_percent": {"Ba 5d": 62, "Sr 4d": 14, "Pd 4d": 3, "the rest": 21}, "states_at_the_fermi_level_per_eV_per_atom_of_its_element": {"Ba 5d": 0.73, "Sr 4d": 0.65, "Pd 4d": 0.061}}, "structure": {"cell": {"a": 8.728, "b": 19.23, "c": 7.578}, "sites": [["Ba", "4b", 0.25, 0.0069, 0], ["Ba", "4b", 0.25, 0.1145, 0.4866], ["Ba", "8c", 0.0033, 0.692, 0.5241], ["Sr", "4b", 0.25, 0.5937, 0.9833], ["Pd", "4a", 0, 0, 0.2853], ["Pd", "4b", 0.25, 0.2426, 0.7647]], "relaxed_in": "r²SCAN", "starting_structure": "a calculated one from the Alexandria database"}, "ground_state": {"method": "r²SCAN", "program": "our DFT code", "energy_above_hull_meV_per_atom": 74, "magnetic_order": "none"}, "notes_on_the_results": {"notes": ["Within 1.5 eV of the Fermi level the density of states, per eV and atom and averaged over about 0.1 eV, is highest (1.88) at +1.00 eV. Within 1.5 eV of the Fermi level it is lowest (0.28) at the lower end of that range."]}, "run_times": {"this_property": ["Our DFT code, r²SCAN single point with density of states, 2 runs (14 atoms, 5×5×5 k-mesh, 10×10×10 k-mesh for the density of states): 4.5 to 6.9 min each on 16 vCPUs (Intel Xeon).", "Of these, the runs added for the analysis of the shells (methods run: r²SCAN) used 1.8 vCPU-hours.", "Of these, the runs added for the analysis of the Fermi level (methods run: r²SCAN) used 72 vCPU-minutes.", "A calculation may also rest on runs that weren't added for it."]}}